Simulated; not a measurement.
{"material": "A free film of antipolar orthorhombic (Pbca) Hf0.5Zr0.5O2 with (001) faces, 6 layers of cations thick, at its crystal's own lattice, with 2 × (H2O taken up) on each face of the cell", "series": ["A free film of antipolar orthorhombic (Pbca) Hf0.5Zr0.5O2 with (001) faces, 6 layers of cations thick, at its crystal's own lattice, with both faces ended alike. What changes is the ending.", "A free film of a compound in the phase antipolar orthorhombic (Pbca) with (001) faces, 6 layers of cations thick, at its crystal's own lattice, with 2 × (H2O taken up) on each face of the cell. What changes is the compound.", "A free film of antipolar orthorhombic (Pbca) Hf0.5Zr0.5O2 with (001) faces, 6 layers of cations thick, at its crystal's own lattice, with n × (H2O taken up) on each face of the cell. What changes is the number n."], "method": "Plane-wave PAW DFT in VASP 6.6.1, with static nuclei and a 600 eV cutoff, on a neutral periodic film of Zr12Hf12O52H8 with 14 Å of vacuum and a dipole correction. It was cut from the crystal's r²SCAN+rVV10 structure (indexed on a cell of 10.024, 5.238 and 5.063 Å at 90.0°, 90.0° and 90.0°), with a face of 5.238 × 10.024 Å at 90.0°. Hf and Zr fill alternate planes, which cross the film. Energies are on a 2×1 k-mesh that is shifted off Γ. Levels are on a 2×2 one with Γ, which can miss a band's edge, and so are HSE06's energies, as differences from r²SCAN+rVV10's. One-shot HSE06 is HSE06's energy and levels on r²SCAN+rVV10's orbitals, without self-consistency. There is no vibrational energy, substrate or electrode. The learned potential PET-MAD, with an electrostatic term of ours, relaxed 1532 arrangements of a face on 5 cuts of the crystal, with the inside held, and then 116 whole films. It also relaxed 2 starts made from the forms that like films take at another thickness or strain, in a smaller cell or in a like compound, or from its own with Hf and Zr exchanged. With steps from PET-MAD, r²SCAN+rVV10 relaxed 3 structures, and this is the lowest that keeps the phase. The others ended +0.09 and +0.11 eV from it. No larger cell was searched, and no other phase unless this film or a like one fell into it. Every atom was free, with no symmetry. The other functionals' values are single points on that structure and on its crystal's. By our own marks, a film keeps its phase if at most a twentieth of its middle layers' bonds break, as few are new, and as vectors they lie within 0.35 Å of the crystal's on average. A bond that moves by over 1.2 Å counts as broken.", "known_errors": ["r²SCAN+rVV10's adsorption energies of water, with no vibrations, against 10 heats measured on oxides' powders: 39% off on average (our mark is 25%), and 10 are too large in size; the changes between them are 59% off (mark 50%), and 26 of 33 go the right way. This missed our marks.", "r²SCAN+rVV10's adsorption energies of water and ammonia, with no vibrations, against 6 from thermal desorption off single faces of TiO2 and MgO: 24% off on average (our mark is 25%), and 5 are too large in size; the changes between them are 40% off (mark 50%), and 6 of 6 go the right way. This met our marks.", "r²SCAN+rVV10's surface energies with water, against 7 measured on powders: 62% off on average (our mark is 25%), and 0 are too large in size; the changes between them are 92% off (mark 50%), and 13 of 17 go the right way. This missed our marks.", "The crystals' ionisation energies in HSE06, one-shot or self-consistent, against 9 from photoemission on oxides and GaN: 7% off on average (our mark is 10%), and 3 are too large in size; the changes between them are 71% off (mark 50%), and 24 of 27 go the right way. This missed our marks.", "A search with twice the effort, from another seed, found a lower form, by over 0.02 J/m², in 3 of 34 films with an ending or moved ions that keep their phase. The largest gain was 0.09 J/m², or 8% of their mean surface energy.", "The records give the forms so found, but a film with no such start may have missed as much.", "With hydrogen on the faces, the levels depend on which of several nearly tied arrangements is lowest. In 33 of our first 94 watered films with several forms, those within 0.1 eV of each other differed by over 0.5 eV in the vacuum's step, and by up to 1.9 eV, or 30% of an ionisation energy.", "In PBEsol, Quantum ESPRESSO's energies for each area differ from VASP's by 1.1% on average, in 82 of our bare films.", "On average over the 306 of our bare Hf0.5Zr0.5O2 films that had both, one-shot HSE06 differs from self-consistent HSE06 by 0.2% in the energy for each area, +0.05 eV (+0.6%) in the ionisation energy and +0.13 eV (+2.4%) in the gap."], "doubts": ["Some of these results are doubtful; see the notes after them."], "thickness_at_the_crystal's_density_nm": 1.52, "r²SCAN+rVV10_phase": "Of the 84 bonds that its middle has as cut, it has broken 0, and it has made 0 new. As vectors they lie 0.03 Å from the crystal's. The coordination there is 6.8. So it keeps its phase.", "energies": {"about": "The film's energy over that of its crystal and the gases, for the area of its two faces, so it's their mean. The cell takes up 4 H2O, as free molecules at 0 K.", "surface_energy_J_per_m2": {"r²SCAN+rVV10": 0.631, "r²SCAN": 0.473, "PBEsol": 0.452, "LDA": 0.477, "one-shot HSE06": 0.433, "spread_as_percent_of_the_main_value": 31}, "the_compound's_usual_phase": "monoclinic (P2₁/c)", "the_film's_energy_over_that_phase's_crystal_and_the_gases_meV_per_cation": {"r²SCAN+rVV10": 194.4, "r²SCAN": 170.4, "PBEsol": 164.6, "LDA": 157.6, "one-shot HSE06": 173.3}, "its_own_crystal's_part_of_that_meV_per_cation": {"r²SCAN+rVV10": 22.0, "r²SCAN": 41.3, "PBEsol": 41.1, "LDA": 27.2, "one-shot HSE06": 55.1}, "coverage": "3.81 × (H2O taken up) per nm²", "energy_of_the_change_from_the_bare_film_eV": {"for": "each (H2O taken up)", "r²SCAN+rVV10": -2.379, "r²SCAN": -2.19, "PBEsol": -1.983, "LDA": -2.343, "one-shot HSE06": -2.005, "methods_agree_on_the_sign": "yes"}}, "r²SCAN+rVV10_stress": {"about": "The film's stress beyond its crystal's, as the mean of its two faces. It's positive where a face would shrink, and x is along the cell's first axis.", "surface_stress_N_per_m": {"xx": 0.43, "yy": 0.71, "xy": 0.0}}, "levels_eV": {"the_top's_vacuum_over_the_bottom's": {"r²SCAN+rVV10": 0.0, "r²SCAN": 0.0, "PBEsol": 0.0, "LDA": 0.0}, "about_the_edges": "Against the vacuum beside each face. The film's own edges are its last filled and first empty levels, wherever in the film they lie. The crystal's edges are those of the bulk, placed by the mean potential at the middle layers' cations, so they leave out surface states and confinement.", "the_film's_own_edges": {"r²SCAN+rVV10": {"top": {"ionisation_energy": 6.45, "electron_affinity": 1.8}, "bottom": {"ionisation_energy": 6.45, "electron_affinity": 1.8}, "gap": 4.65}, "one-shot HSE06": {"top": {"ionisation_energy": 7.22, "electron_affinity": 1.32}, "bottom": {"ionisation_energy": 7.22, "electron_affinity": 1.32}, "gap": 5.9}}, "the_crystal's_edges": {"r²SCAN+rVV10": {"top": {"ionisation_energy": 6.48, "electron_affinity": 1.93}, "bottom": {"ionisation_energy": 6.48, "electron_affinity": 1.93}, "gap": 4.55}, "one-shot HSE06": {"top": {"ionisation_energy": 7.24, "electron_affinity": 1.45}, "bottom": {"ionisation_energy": 7.24, "electron_affinity": 1.45}, "gap": 5.78}}, "change_in_the_crystal's_ionisation_energy_from_the_bare_film_as_the_faces'_mean": {"r²SCAN+rVV10": -1.29, "one-shot HSE06": -1.29, "methods_agree_on_the_sign": "yes"}}, "r²SCAN+rVV10_structure": {"about": "Coordinations are Hoppe's effective ones, with their weighted bond lengths. An anion's charge is Bader's, with its hydrogens'. A face's anions are those down to 1.2 Å under its outer layer of cations.", "space_group_within_0.05_A": "P2_1", "its_cut_leaves_two_like_faces": true, "the_crystal": {"coordination": 6.9, "bond_A": 2.141, "bader_charge_e": 2.67, "anions": ["8 O on 3 cations at 2.11 Å, -1.33 e", "8 O on 4 cations at 2.18 Å, -1.34 e"]}, "layers_of_cations_from_the_top": {"coordination": [5.6, 6.8, 6.8, 6.8, 6.8, 5.6], "bond_A": [2.087, 2.141, 2.141, 2.141, 2.141, 2.087], "bader_charge_e": [2.65, 2.67, 2.67, 2.67, 2.67, 2.65]}, "spacings_between_them_A": [2.468, 2.529, 2.524, 2.529, 2.468], "their_changes_from_the_crystal's_percent": [-2.5, -0.1, -0.3, -0.1, -2.5], "each_face's_anions_and_any_foreign_ones_inside": {"top": ["2 O on 2 cations at 1.98 Å, -1.28 e", "2 O on 3 cations at 2.09 Å, -1.31 e", "2 O on 4 cations at 2.20 Å, -1.35 e", "2 OH on 1 cation at 2.02 Å, -0.68 e", "2 OH on 2 cations at 2.20 Å, -0.69 e"], "bottom": ["2 O on 2 cations at 1.98 Å, -1.28 e", "2 O on 3 cations at 2.09 Å, -1.31 e", "2 O on 4 cations at 2.20 Å, -1.35 e", "2 OH on 1 cation at 2.02 Å, -0.68 e", "2 OH on 2 cations at 2.20 Å, -0.69 e"]}, "cell_A": [[5.238, 0.0, 0.0], [0.0, 10.024, 0.0], [0.0, 0.0, 31.7]], "fractional_positions": {"H": "0.0874 0.4231 0.7785; 0.5971 0.0793 0.7767; 0.5116 0.4400 0.7503; 0.0245 0.0672 0.7493; 0.4775 0.5670 0.2508; 0.9901 0.9396 0.2498; 0.9054 0.5788 0.2234; 0.4138 0.9218 0.2215", "O": "0.1561 0.3838 0.7533; 0.6681 0.1149 0.7512; 0.6439 0.4960 0.7377; 0.1594 0.0108 0.7376; 0.1308 0.6930 0.7127; 0.6278 0.8092 0.7102; 0.6264 0.2858 0.6793; 0.1302 0.2167 0.6784; 0.2458 0.4798 0.6626; 0.7476 0.0258 0.6621; 0.7667 0.5293 0.6596; 0.2656 0.9751 0.6591; 0.3885 0.7062 0.6344; 0.8932 0.7943 0.6341; 0.8767 0.2914 0.6012; 0.3743 0.2088 0.6001; 0.2610 0.4772 0.5804; 0.7397 0.5245 0.5803; 0.7611 0.0260 0.5801; 0.2401 0.9786 0.5799; 0.1239 0.7061 0.5578; 0.6219 0.7934 0.5571; 0.6213 0.2913 0.5218; 0.1242 0.2083 0.5207; 0.2405 0.4782 0.5003; 0.7617 0.5246 0.5002; 0.7405 0.0246 0.4999; 0.2617 0.9781 0.4998; 0.3780 0.7082 0.4793; 0.8808 0.7912 0.4783; 0.8801 0.2933 0.4430; 0.3783 0.2060 0.4423; 0.2619 0.4785 0.4202; 0.7410 0.5258 0.4200; 0.7625 0.0244 0.4198; 0.2411 0.9771 0.4197; 0.1278 0.7087 0.4000; 0.6253 0.7913 0.3989; 0.6089 0.2941 0.3660; 0.1134 0.2061 0.3657; 0.2365 0.4750 0.3410; 0.7352 0.0291 0.3405; 0.7545 0.5256 0.3379; 0.2561 0.9796 0.3374; 0.3719 0.7166 0.3217; 0.8754 0.7856 0.3208; 0.8740 0.3089 0.2898; 0.3711 0.1928 0.2874; 0.3426 0.5106 0.2625; 0.8579 0.9957 0.2624; 0.8341 0.6144 0.2489; 0.3455 0.8828 0.2468", "Zr": "0.9529 0.3873 0.6990; 0.9815 0.8670 0.6970; 0.5325 0.3833 0.6206; 0.5426 0.8866 0.6188; 0.9646 0.3836 0.5403; 0.9685 0.8835 0.5394; 0.5336 0.3834 0.4607; 0.5376 0.8836 0.4597; 0.9596 0.3864 0.3813; 0.9694 0.8832 0.3794; 0.5204 0.3668 0.3031; 0.5488 0.8872 0.3010", "Hf": "0.4547 0.1136 0.6982; 0.4783 0.6332 0.6957; 0.0339 0.1159 0.6208; 0.0405 0.6131 0.6183; 0.4640 0.1146 0.5404; 0.4675 0.6153 0.5393; 0.0347 0.1152 0.4608; 0.0381 0.6146 0.4597; 0.4615 0.1129 0.3818; 0.4682 0.6157 0.3793; 0.0235 0.1330 0.3044; 0.0473 0.6135 0.3019"}}, "notes_on_the_results": {"doubts": ["The bare film that its change counts from lies on another cut of the crystal, so that change includes rearranging the film from one cut to the other.", "The bare film that its change counts from is only metastable, 0.16 J/m² over one that has left the phase, in r²SCAN+rVV10."]}, "run_times": ["a crystal's r²SCAN+rVV10 relaxation in VASP, with steps from PET-MAD, 2 runs (12 to 24 atoms): 255 to 538 s each on 16 vCPUs (AMD EPYC).", "a search of the faces with the learned potential PET-MAD, 14 runs (72 to 84 atoms): 213 to 656 s each on 16 vCPUs (AMD EPYC, Intel Xeon).", "a film's r²SCAN+rVV10 relaxation in VASP, with steps from PET-MAD, 6 runs (72 atoms): 866 to 1,461 s each on 16 vCPUs (AMD EPYC).", "a film's r²SCAN+rVV10 relaxation in VASP, with steps from PET-MAD, 3 runs (84 atoms): 659 to 908 s each on 32 vCPUs (AMD EPYC, Intel Xeon).", "relaxations with the learned potential PET-MAD, 7 runs (72 to 84 atoms): 30 to 101 s each on 8 vCPUs (AMD EPYC, Intel Xeon).", "a film's single points in VASP, in r²SCAN+rVV10, r²SCAN, PBEsol and the LDA, with Bader's charges by critic2 (84 atoms): 1,227 s on 32 vCPUs (Intel Xeon).", "a film's one-shot HSE06 single point in VASP, after one in r²SCAN+rVV10, 2 runs (72 to 84 atoms): 1,323 to 1,871 s each on 32 vCPUs (AMD EPYC).", "a crystal's single points in VASP, in r²SCAN+rVV10, r²SCAN, PBEsol and the LDA, with Bader's charges by critic2 (24 atoms): 455 s on 8 vCPUs (AMD EPYC).", "a crystal's one-shot HSE06 single point in VASP, after one in r²SCAN+rVV10, 2 runs (24 atoms): 251 to 337 s each on 16 vCPUs (AMD EPYC).", "a crystal's single points in VASP, in r²SCAN+rVV10, r²SCAN, PBEsol and the LDA, with Bader's charges by critic2, 2 runs (12 to 24 atoms): 322 to 362 s each on 16 vCPUs (AMD EPYC).", "a crystal's one-shot HSE06 single point in VASP, after one in r²SCAN+rVV10 (12 atoms): 210 s on 8 vCPUs (AMD EPYC).", "a film's single points in VASP, in r²SCAN+rVV10, r²SCAN, PBEsol and the LDA, with Bader's charges by critic2 (72 atoms): 1,816 s on 16 vCPUs (AMD EPYC).", "a molecule's r²SCAN+rVV10 relaxation in VASP, and its single points in the other functionals (3 atoms): 457 s on 16 vCPUs (AMD EPYC)."]}